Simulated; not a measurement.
{"formula": "GdDyCu2O2Se2", "space_group": "P4mm", "property": "magnetic ground state among collinear orders", "method": {"name": "r²SCAN", "program": "our DFT code", "known_error": "On compounds whose moments are Gd's in our tests, it told rightly whether a magnet has a net moment or is an antiferromagnet in 74 of 88, and gave a net moment to 14 of the 68 antiferromagnets. Its competing phases and elements may have used any of our builds. Put on one zero, their energies agreed within 0.13 meV per atom in nine of ten, but about one magnetic run in fifty ended in another state."}, "notes": ["The moments are spins alone, and a site's is that within a sphere whose radius is about 0.4 of its atom's shortest bond.", "Dy is calculated as trivalent, with its 4f electrons held in the core, so their moment and levels are left out. Its PAW file is pslibrary's, regenerated with an added f projector that was set by agreement with VASP.", "r²SCAN binds monovalent Cu in oxides too weakly against divalent Cu and the metal, by about 0.1 eV for each Cu atom in our test against measurement. So it makes Cu₂O unstable against CuO and Cu, though the real one is stable.", "The gap in r²SCAN is typically 20 to 30% too narrow, by our tests."], "caution": "Some of these results are doubtful; see the notes after them.", "structure": {"cell": {"a": 3.885, "c": 8.734}, "sites": [["Gd", "1a", 0, 0, 0], ["Dy", "1b", 0.5, 0.5, 0.2607], ["Cu", "2c", 0.5, 0, 0.6306], ["O", "2c", 0.5, 0, 0.1344], ["Se", "1a", 0, 0, 0.4508], ["Se", "1b", 0.5, 0.5, 0.8116]], "relaxed_in": "r²SCAN", "starting_structure": "a calculated one from the Open Quantum Materials Database"}, "values": {"magnetic_order_without_the_4f_moments_of_Dy": "antiferromagnetic", "kind_of_order_is_decided_in_this_method": true, "net_moment_without_the_4f_moments_of_Dy_μB_per_formula_unit": 0.0, "site_moments_without_the_4f_moments_of_Dy_μB": {"Gd": [6.84, -6.84]}, "list_of_orders": [{"order": "the ground state's order (spins opposed in all of the Gd–Gd pairs at 3.88 Å and none at 8.73 Å)", "energy_meV_per_magnetic_atom": -2.0}, {"order": "spins opposed in all of the Gd–Gd pairs at 3.88 Å and all at 8.73 Å", "energy_meV_per_magnetic_atom": -2.0}, {"order": "spins opposed in half of the Gd–Gd pairs at 3.88 Å and all at 8.73 Å", "energy_meV_per_magnetic_atom": -1.1}, {"order": "spins opposed in half of the Gd–Gd pairs at 3.88 Å and none at 8.73 Å", "energy_meV_per_magnetic_atom": -1.0}, {"order": "parallel spins", "energy_meV_per_magnetic_atom": 0}]}, "ground_state": {"method": "r²SCAN", "program": "our DFT code", "energy_above_hull_meV_per_atom": 6}, "notes_on_the_results": {"notes": ["By their coarse meshes of k-points, the list's energies can be several meV off.", "Spins are opposed in all of the Gd–Gd pairs at 3.88 Å and in none at 5.49 Å. The spins form alternating (110) layers, 2.7 Å apart.", "This is the lowest state found from six collinear starts. The list's distances and energies, per Gd, are from rougher runs with fewer k-points, on the structure relaxed from parallel spins. With the full k-points, and relaxed only where that promised a gain, this state lies 2.0 meV per Gd below parallel spins. Relaxing this order promised next to no gain, so its structure is the one to which the parallel start relaxed. The list leaves out further states, from 0.0 up."]}}